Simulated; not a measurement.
{"formula": "CuAlTe2", "space_group": "I-42d", "property": "relaxed structure and ground state", "method": {"name": "PBEsol", "program": "VASP 6.6.1", "in_general": "The crystal is relaxed with density functional theory in VASP, a plane-wave PAW code, using PBEsol, a GGA functional, with spin. DFT starts from a learned potential's guess (PET-MAD or PET-OMat) where that lies near the starting structure, and from the starting structure too where the guess goes far. A few collinear magnetic orders are tried wherever a moment survives, and the relaxation keeps the starting symmetry unless such an order lowers it. All this is at 0 K, for perfectly ordered crystals, without zero-point energy, spin–orbit coupling, a Hubbard U or long-range dispersion forces. VASP gives the energies, forces and stresses, and our own optimiser moves the atoms and the cell, with the stress corrected for the finite cutoff.", "caveats": ["Spin–orbit coupling, which is left out, may narrow this gap. In our tests on 257 tellurides, pooled over methods from PBE and r²SCAN to hybrids and G₀W₀, it took 0.2 eV off the gap in the median, and up to 0.6."]}, "values": {"volume_Å3_per_atom": 26.93, "density_g_per_cm3": 5.33, "formation_energy_eV_per_atom": -0.288, "band_gap_eV": 1.13, "least_direct_gap_eV": 1.13, "magnetic_order": "none"}, "structure": {"cell": {"a": 6.008, "c": 11.939}, "sites": [["Cu", "4a", 0, 0, 0], ["Al", "4b", 0, 0, 0.5], ["Te", "8d", 0.2377, 0.25, 0.125]], "relaxed_in": "PBEsol", "starting_structure": "a calculated one from the Materials Project", "before_relaxation": {"space_group": "I-42d", "cell": {"a": 6.035, "c": 12.012}, "sites": [["Cu", "4a", 0, 0, 0], ["Al", "4b", 0, 0, 0.5], ["Te", "8d", 0.2416, 0.25, 0.125]]}}, "measured": ["Measured at an unlisted temperature: a = 5.976 Å and c = 11.804 Å (Hahn et al., Zeitschrift für anorganische und allgemeine Chemie 271, 153, 1953; COD 1542203). The relaxed volume is 2.2% larger. Only the cell is compared, since that entry's coordinates are uncertain."], "notes_on_the_results": {"notes": ["Relaxed CuAlTe₂: space group I-42d, 8 atoms in the primitive cell, 26.93 Å³ per atom, 5.33 g/cm³", "Neighbours: Cu has 4 Te at 2.55 Å [CuTe₄ tetrahedron]. Al has 4 Te at 2.64 Å [AlTe₄ tetrahedron]. Te has 2 Cu at 2.55 Å and 2 Al at 2.64 Å.", "Formation energy: −0.288 eV per atom, from fcc Cu (space group Fm-3m), fcc Al (space group Fm-3m) and trigonal Te (space group P3_121).", "Magnetism: no moments survive from a start with parallel spins.", "Band gap (PBEsol): 1.13 eV, direct, at Γ. Spin–orbit coupling, which is left out, may narrow this gap. In our tests on 257 tellurides, pooled over methods from PBE and r²SCAN to hybrids and G₀W₀, it took 0.2 eV off the gap in the median, and up to 0.6."]}, "run_times": {"this_calculation": ["VASP, PBEsol single point, 2 runs (8 atoms): 14 s (3×3×3 k-mesh, spin-polarised, light settings) and 27 s (5×5×5 k-mesh) on 16 vCPUs.", "The learned potential PET-OMat, finite-difference Hessian to precondition DFT's relaxation (8 atoms): 13 s on 4 vCPUs (AMD EPYC).", "VASP, PBEsol relaxation (8 atoms, 3×3×3 k-mesh, 6 steps): 43 s on 16 vCPUs (AMD EPYC).", "VASP, PBEsol single point with band energies (8 atoms, 75 k-points, bands at 69 k-points): 32 s on 16 vCPUs (AMD EPYC).", "Together these used 32 vCPU-minutes."]}}